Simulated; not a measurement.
{"formula": "Na4Ni3MnO8", "space_group": "C2/m", "property": "magnetic ground state among collinear orders", "method": {"name": "r²SCAN+U (U = 2.4 eV on Ni and 1.7 eV on Mn)", "program": "dft", "known_error": "On oxides and halides with a U in our tests, it told rightly whether a magnet has a net moment or is an antiferromagnet in 158 of 184, missed measured ordered moments by 0.3 μB on average, and gave an order to 10 of 11 that really have none. Its competing phases and elements may have used any of our builds. Put on one zero, their energies agreed within 0.13 meV per atom in nine of ten, but about one magnetic run in fifty ended in another state."}, "notes": ["The moments are spins alone, and a site's is that within a sphere whose radius is about 0.4 of its atom's shortest bond.", "A label such as Ni1 counts that element's sites, in the structure's order.", "In our tests on oxides, the gap in r²SCAN with a U missed measured ones by 0.5 eV on average, and was about as often too wide as too narrow."], "caution": "Some of these results are doubtful; see the notes after them.", "structure": {"cell": {"a": 10.184, "b": 5.972, "c": 6.289, "beta": 123.66}, "sites": [["Na", "2a", 0, 0, 0], ["Na", "2b", 0, 0.5, 0], ["Na", "4e", 0.25, 0.25, 0], ["Ni", "2c", 0, 0, 0.5], ["Ni", "4f", 0.25, 0.25, 0.5], ["Mn", "2d", 0, 0.5, 0.5], ["O", "4i", 0.239, 0, 0.6817], ["O", "4i", 0.2744, 0, 0.2839], ["O", "8j", 0.0214, 0.2661, 0.3068]], "relaxed_in": "r²SCAN+U (U = 2.4 eV on Ni and 1.7 eV on Mn)", "starting_structure": "a guess, made by putting other elements into another crystal's structure, and relaxing or resizing it with learned potentials"}, "values": {"magnetic_order": "ferrimagnetic", "kind_of_order_is_decided_in_this_method": false, "net_moment_μB_per_formula_unit": 3.0, "magnetisation_T": 0.22, "site_moments_μB": {"Ni1": -1.67, "Ni2": 1.03, "Mn": 2.67, "O1": -0.16, "O2": 0.14, "O3": -0.11}, "list_of_orders": [{"order": "the ground state's order (spins opposed in all of the Ni1–Ni2 pairs at 2.95 Å, none of the Mn–Ni2 pairs at 2.95 Å and all of the Mn–Ni1 pairs at 5.48 Å)", "energy_meV_per_magnetic_atom": -0.1}, {"order": "parallel spins", "energy_meV_per_magnetic_atom": 0}, {"order": "spins opposed in all of the Ni1–Ni2 pairs at 2.95 Å, none of the Mn–Ni2 pairs at 2.95 Å and none of the Mn–Ni1 pairs at 5.48 Å", "energy_meV_per_magnetic_atom": 0.4}, {"order": "Mn opposed to Ni (spins opposed in none of the Ni1–Ni2 pairs at 2.95 Å, all of the Mn–Ni2 pairs at 2.95 Å and all of the Mn–Ni1 pairs at 5.48 Å)", "energy_meV_per_magnetic_atom": 3.3}]}, "ground_state": {"method": "r²SCAN+U", "program": "dft", "energy_above_hull_meV_per_atom": 10}, "notes_on_the_results": {"notes": ["By their coarse meshes of k-points, the list's energies can be several meV off.", "The magnetic order is undecided, since the lowest states are too close to rank with confidence. One of them has a net moment of 1.0 μB per formula unit, and the values are for another. Spins are opposed in all of the Ni1–Ni2 pairs at 2.95 Å and in all of the Mn–Ni1 pairs at 2.99 Å.", "This is the lowest state found from 24 collinear starts. The list's distances and energies, per Ni or Mn atom, are from rougher runs with fewer k-points, on the structure relaxed from parallel spins. With the two compared states relaxed and with the full k-points, this state lies 0.4 meV per Ni or Mn atom below parallel spins. The gap depends on the order: in r²SCAN+U and on the same k-points, another state, with a net moment of 1.0 μB per formula unit, has a gap that is 0.06 eV wider. In the rougher runs, an opposed order at +2.8 meV per Ni or Mn atom has a gap in r²SCAN+U that is 0.43 eV wider than parallel spins'. The list leaves out further states, from +0.7 up.", "The electrons with a U may settle in several states, and this is the lowest that a search found in this cell."]}}